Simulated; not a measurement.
{"formula": "LaCu2Al4Si", "space_group": "Pmm2", "property": "Bader charges", "method": {"name": "r²SCAN, with Bader's analysis of the density", "program": "our DFT code", "known_error": "In our tests on over 100 crystals, our DFT code's and VASP's mean charges of an element differed by 0.01 e in the median, and by about 0.3 e at most, in perchlorates, where our DFT code's match a calculation with all the electrons."}, "notes": ["Sites are numbered by element in the order of the structure's list, and are given only where an element's atoms differ by 0.05 e or more.", "A Bader charge is not an oxidation state: in a salt it's usually smaller, and in an alloy it also counts how the atoms share the space.", "Our own script averages the atoms' charges, and gives any maximum of the density on a bond between two like atoms of a non-metal or metalloid to those atoms.", "Electrons between the atoms, as in an electride, count as an atom's unless the density has a maximum there."], "caution": "The crystal's structure or ground state is in some doubt; see the notes after the results.", "values": {"mean_charges_e": {"La": 1.37, "Cu": -1.64, "Al": 0.6, "Si": -0.5}, "charges_of_unlike_sites_e": {"Cu1": -1.81, "Cu2": -1.47, "Al1": 1.36, "Al2": 0.46, "Al3": 0.77, "Al4": -0.18}, "mean_basin_volumes_Å3": {"La": 22.0, "Cu": 21.0, "Al": 14.5, "Si": 19.8}}, "structure": {"cell": {"a": 4.218, "b": 4.232, "c": 7.941}, "sites": [["La", "1a", 0, 0, 0], ["Cu", "1a", 0, 0, 0.4818], ["Cu", "1d", 0.5, 0.5, 0.1602], ["Al", "1b", 0, 0.5, 0.3188], ["Al", "1b", 0, 0.5, 0.6578], ["Al", "1c", 0.5, 0, 0.6501], ["Al", "1d", 0.5, 0.5, 0.8565], ["Si", "1c", 0.5, 0, 0.3127]], "relaxed_in": "r²SCAN", "starting_structure": "a calculated one from the Materials Project"}, "ground_state": {"method": "r²SCAN", "program": "our DFT code", "energy_above_hull_meV_per_atom": 113, "magnetic_order": "none"}, "notes_on_the_results": {"notes": ["The remaining notes are on the crystal's structure and ground state.", "The crystal lies 113 meV per atom above another structure of this formula, one built by analogy with a form of LaAu₂Al₄Si, in space group P4/nmm."]}, "run_times": {"this_property": ["Our DFT code, r²SCAN single point with Bader charges (8 atoms, 630 k-points): 78 s on 4 vCPUs (Intel Xeon)."]}}